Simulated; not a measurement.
{"formula": "CeAu3Al7", "space_group": "R-3c", "property": "magnetic moments under pressure", "method": {"name": "r²SCAN, from cells of slightly less and more volume with the shape and atoms relaxed, at 0 K", "program": "dft", "known_error": "In our tests of r²SCAN on three strongly magnetic metals, the net moment's fall with pressure was within 12% of the measured one in two of them, but three times too small in YFe₂, and in 29 crystals whose d ln m/d ln V was 1 or more, another meta-GGA found no magnetic order in half, and typically differed by a factor of two in the rest."}, "notes": ["The values leave out spin–orbit coupling.", "The remaining notes are on the crystal's structure and ground state.", "r²SCAN leaves the 4f electron of trivalent Ce at the Fermi level, which can make an insulator a metal. A partly filled 4f shell has several states in r²SCAN, and a calculation can end in one that is up to 0.1 eV per atom above the lowest.", "r²SCAN can give a metal moments that are too large, or that the real one lacks, and can choose the wrong order."], "caution": "Some of these results are doubtful; see the notes after them.", "values": {"log_moment_slope_with_log_volume": null, "hydrostatic_bulk_modulus_GPa": 107}, "structure": {"cell": {"a": 8.12, "c": 21.135}, "sites": [["Ce", "6b", 0, 0, 0], ["Au", "18e", 0.3215, 0, 0.25], ["Al", "6a", 0, 0, 0.25], ["Al", "36f", 0.0102, 0.2042, 0.1371]], "relaxed_in": "r²SCAN", "starting_structure": "a measured one from the Crystallography Open Database"}, "ground_state": {"method": "r²SCAN", "program": "dft", "energy_above_hull_meV_per_atom": 20, "magnetic_order": "antiferromagnetic", "kind_of_order_is_decided_in_this_method": false}, "notes_on_the_results": {"notes": ["With 2% less and more volume (steps of 0.02 in ln V), and the shape and atoms relaxed, in the same magnetic order, the pressure changes by +2.24 and −2.04 GPa, which is a bulk modulus of 107 GPa. Each 1% of volume changes a by 0.36% and c by 0.28%.", "The integral of the spin density's size, which is 0.10 μB per atom, changes by −1.29% when squeezed and by +1.14% when stretched, but some spins turn over, so no slope is given.", "The remaining notes are on the crystal's structure and ground state.", "The magnetic order is undecided, since the states that were compared may fill their orbitals differently."]}, "run_times": {"this_property": ["r²SCAN relaxation in a fixed cell, 5 runs (44 atoms, 108 k-points, spin-polarised): from 7.1 min (2 steps) to 11 min (3 steps) on 16 vCPUs (AMD EPYC), summing to 47 min.", "r²SCAN relaxation in a fixed cell, 2 runs (44 atoms, 108 k-points, spin-polarised, 4 steps): 20 to 27 min each on 32 vCPUs (AMD EPYC).", "r²SCAN relaxation in a fixed cell, with its SCF unconverged, 2 runs (44 atoms, 108 k-points, spin-polarised): 8.4 to 9.1 min each on 16 vCPUs (AMD EPYC).", "Together these used 43 vCPU-hours."]}}